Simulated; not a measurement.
{"formula": "Sr2InNbO6", "space_group": "P2_1/c", "property": "the electronic and static permittivities, Born charges and optical vibrations at Γ", "method": {"name": "the dielectric response, starting from the crystal as relaxed in r²SCANh", "program": "our DFT code", "run_in": "r²SCANh", "by_quantity": ["birefringence: r²SCANh, of the electrons alone, at long wavelengths; in size", "refractive index: r²SCANh, of the electrons alone, at long wavelengths"], "in_general": "Perturbation theory gives the electronic permittivity and, except in most magnets, the Born charges. Where it can't take the ground state's functional, another stands in. Harmonic vibrations give the ions' part. Against measurements, r²SCAN's electronic permittivity was typically 5% off (HSE06's 2%), at worst 31% high or 66% low, and the top frequency 3%. Across 120 crystals, r²SCAN's static permittivity was typically 4% off below 20, and 21% above. Our DFT code gives the electrons' response and force constants. A repeat uses VASP. Our own scripts take slopes where runs give only forces or Berry phases, impose symmetry and sum rules, find the modes, and apply Gonze and Lee's formulas.", "caveats": ["Our DFT code calculated the response to a field and the vibrations at Γ by perturbation theory in r²SCANh, for the relaxed crystal. The force constants come from a coarser k-mesh than usual, and are corrected by the change that r²SCAN shows between the two. The field's k-mesh was a little too coarse. So the response is corrected by two thirds of the change that r²SCAN shows from that mesh to a converged one, since HSE06's electronic permittivity changed by about that share in our tests.", "Those differ slightly, which adds to the error of any difference between the runs, and can by itself fail a check."]}, "structure": {"cell": {"a": 5.721, "b": 5.751, "c": 9.921, "beta": 125.3}, "sites": [["Sr", "4e", 0.2439, 0.0291, 0.7496], ["In", "2a", 0, 0, 0], ["Nb", "2d", 0.5, 0, 0.5], ["O", "4e", 0.1922, 0.2066, 0.4652], ["O", "4e", 0.258, 0.7264, 0.463], ["O", "4e", 0.3289, 0.0156, 0.2605]], "relaxed_in": "r²SCANh", "starting_structure": "a measured one from the Crystallography Open Database"}, "values": {"electronic_permittivity": 4.12, "static_permittivity": 24.3, "refractive_index": 2.03, "birefringence": 0.008, "lowest_optical_vibration_at_Γ_in_cm⁻¹": 93, "highest_vibration_at_Γ_without_the_longitudinal_shift_in_cm⁻¹": 811, "highest_vibration_at_Γ_with_the_longitudinal_shift_in_cm⁻¹": 811}, "notes_on_the_results": {"notes": ["Our DFT code calculated the response to a field and the vibrations at Γ by perturbation theory in r²SCANh, for the relaxed crystal. The force constants come from a coarser k-mesh than usual, and are corrected by the change that r²SCAN shows between the two. The field's k-mesh was a little too coarse. So the response is corrected by two thirds of the change that r²SCAN shows from that mesh to a converged one, since HSE06's electronic permittivity changed by about that share in our tests. Uncorrected, its mean is 4.05.", "Electronic permittivity ε∞, with the ions held: 4.11 along b, and from 4.11 to 4.14 in the plane of a and c, with a mean of 4.12. Well below the gap and above the vibrations, the mean gives a refractive index of 2.030, and the birefringence is 0.008.", "Born charges in e, as means over directions: Sr +2.50, In +4.05, Nb +6.68, O1 −2.62 (principal values −4.17, −1.86 and −1.81), O2 −2.62 (principal values −4.22, −1.84 and −1.81), O3 −2.62 (principal values −4.19, −1.92 and −1.75).", "Static permittivity, with the ions free and the cell held: 25.7 along b, and from 22.1 to 25.2 in the plane of a and c, with a mean of 24.3. Of the 20.2 that the ions add to the mean, 2.53 comes from the vibration at 213 cm⁻¹ (kinetic energy 54% O and 42% In), 1.92 from that at 199 cm⁻¹ (49% O, 33% In and 15% Nb) and 1.85 from that at 138 cm⁻¹ (54% Sr, 20% In and 17% O). The lowest vibration that adds 0.1 or more is at 98 cm⁻¹ (84% Sr), and adds 0.31. The polar vibrations' mean frequency, weighted by what each adds and taken over inverse squares, is 183 cm⁻¹.", "Optical vibrations at Γ, without the longitudinal shift, run from 93 to 811 cm⁻¹, and number 57. The lowest one's kinetic energy is 67% Sr, 12% O, 11% Nb and 11% In, and the highest one's 100% O. With the field that a long polar wave brings, the polar vibrations reach 746 cm⁻¹ at most, so the highest frequency is still the 811 of one that isn't polar."]}, "run_times": {"this_calculation": ["Our DFT code, r²SCANh DFPT Γ-point phonons with their ground state (20 atoms, 18 k-points): 45 min on 16 vCPUs (Intel Xeon).", "Our DFT code, r²SCAN DFPT Γ-point phonons with their ground state, 2 runs (20 atoms): 15 s (18 k-points) and 36 s (36 k-points) on 16 vCPUs.", "Our DFT code, r²SCANh single point (20 atoms, 8 k-points): 12 s on 16 vCPUs (Intel Xeon).", "Our DFT code, r²SCANh DFPT permittivity and Born charges with their ground state (20 atoms, 8 k-points): 2.2 min on 16 vCPUs (AMD EPYC).", "Our DFT code, r²SCAN DFPT permittivity and Born charges with their ground state (20 atoms, 8 k-points): 82 s on 4 vCPUs (AMD EPYC).", "Our DFT code, r²SCAN DFPT permittivity and Born charges with their ground state (20 atoms, 36 k-points, further k-points of its own for the field's response): 20 s on 16 vCPUs (Intel Xeon).", "Together these used 13 vCPU-hours."]}}